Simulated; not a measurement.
{"formula": "Li4SrCaSi2O8", "space_group": "Pbcm", "property": "lattice thermal conductivity", "of": {"temperature_K": 300}, "method": {"name": "the phonons' Boltzmann equation with three-phonon, four-phonon and isotope scattering, and wave-like tunnelling between branches, on forces from r²SCAN", "program": "The DFT code, phono3py 4.13 and FourPhonon 1.3, with our own scripts for the force constants", "known_error": "Our test against measurement left out runs that failed such a check."}, "notes": ["The crystal is taken as perfectly ordered, and any mixing of its elements on one kind of site, as in a solid solution, would usually lower the conductivity, and greatly if their masses differ widely.", "Wavevectors q are in the reciprocal axes of the conventional cell.", "The remaining notes are on the crystal's structure and ground state.", "The gap in r²SCAN is typically 20 to 30% too narrow, by our tests."], "caution": "Some of these results are doubtful; see the notes after them.", "values": {"conductivity_W_per_m_K": null}, "structure": {"cell": {"a": 4.975, "b": 9.911, "c": 14.031}, "sites": [["Li", "8e", 0.0162, 0.2236, 0.1281], ["Li", "8e", 0.458, 0.5032, 0.628], ["Sr", "4d", 0.4454, 0.7317, 0.25], ["Ca", "4a", 0, 0, 0], ["Si", "4c", 0.5173, 0.25, 0], ["Si", "4d", 0.0255, 0.4753, 0.25], ["O", "4d", 0.0791, 0.3114, 0.25], ["O", "4d", 0.2983, 0.0001, 0.25], ["O", "8e", 0.1661, 0.5448, 0.1555], ["O", "8e", 0.2894, 0.6648, 0.5733], ["O", "8e", 0.3215, 0.1506, 0.0617]], "relaxed_in": "r²SCAN", "starting_structure": "a calculated one from the Materials Project"}, "ground_state": {"method": "r²SCAN", "program": "dft", "energy_above_hull_meV_per_atom": 0, "magnetic_order": "none"}, "notes_on_the_results": {"notes": ["The conductivity isn't settled, since the mesh of phonons is too coarse for it.", "The solution itself came to 3.39 W/(m K), as a mean over directions. That and the figures below may be far off, and count as no values. The force constants were fitted to the forces in 36 randomly displaced supercells, with Born charges found by perturbation theory with r²SCAN.", "By direction, the solution came to 3.59 W/(m K) along a, 3.11 along b and 3.47 along c.", "The heat capacity is 2.64 MJ/(m³ K). In displacements as large as classical thermal motion's, the cubic forces are 16% of the harmonic ones. The strongest bonds set that figure, which says little of a loosely held atom. Over all the modes, most of which carry little heat, the phonons' widths are on average 2.1% of their frequencies. Four-phonon collisions make 6% of the scattering of those that carry the heat.", "Half of the heat is carried by phonons below 73 cm⁻¹, and nine tenths below 205, in a spectrum that reaches 999 and whose widest gap runs from 622 to 809. Half is carried by free paths of over 30 nm, in modes that hold 0.43% of the heat capacity. Half is carried by phonons that are faster than 3.8 km/s, and half by those that live longer than 7.0 ps. These medians follow whichever modes still carry the heat, so more scattering can raise them.", "By frequency, in steps of 50 cm⁻¹ from zero, the shares of the heat are 19, 57, 8, 7, 4 and 2%, with 5% above 300. By branch, counted from the lowest at each wavevector, the first 6 carry 21, 26, 16, 3, 2 and 2%, and the other 186 together 30%.", "These are the 8 modes with the largest shares of the heat on this mesh of 63 wavevectors, each with its number of equivalent wavevectors, its frequency, speed and lifetime, and their joint share: branch 1 at q = (0, 0, 1/3), ×2, 35 cm⁻¹, 4.4 km/s, 30 ps, 6.0%; branch 3 at q = (0, 0, 1/3), ×2, 55 cm⁻¹, 6.5 km/s, 13 ps, 5.5%; branch 3 at q = (1/7, 0, 0), ×2, 73 cm⁻¹, 7.1 km/s, 8.7 ps, 5.5%; branch 2 at q = (1/7, 1/3, 0), ×4, 67 cm⁻¹, 4.1 km/s, 11 ps, 4.5%; branch 2 at q = (1/7, 0, 0), ×2, 42 cm⁻¹, 4.0 km/s, 20 ps, 4.1%; branch 2 at q = (0, 0, 1/3), ×2, 37 cm⁻¹, 4.5 km/s, 18 ps, 4.0%; branch 2 at q = (1/7, 1/3, 1/3), ×8, 74 cm⁻¹, 3.6 km/s, 6.9 ps, 3.7%; branch 2 at q = (0, 1/3, 0), ×2, 51 cm⁻¹, 4.1 km/s, 14 ps, 3.6%. The modes nearest Γ also stand for the longer waves that the mesh misses, so their shares, and those of the lowest frequencies, depend on the mesh.", "It would be 5% higher without four-phonon scattering, 2% higher with one isotope of each element, and the same by relaxation times. Tunnelling between modes gives 19% of it, or 0.64 W/(m K), which is left out of the shares of the heat above. Our own correction for the longest sound waves, which phono3py's mesh samples poorly, gives 19% of the conductivity. In grains of 100 nm, whose walls scatter every phonon, it is 2.62 W/(m K), or 77% as much. That includes 0.65 W/(m K) of tunnelling, which was calculated again with the walls' scattering added to the modes' widths. Of the heat in those grains, tunnelling aside, half is carried below 75 cm⁻¹ and nine tenths below 236, and the lowest three branches carry 52%. With tunnelling, the conductivity within such a grain is 2.82 W/(m K) along a, 2.53 along b and 2.52 along c. Tunnelling isn't calculated again for the mean values without four-phonon scattering and with one isotope of each element, but is held at 0.64 W/(m K).", "By the fitted force constants, the lowest optical mode at Γ is 85 cm⁻¹, moving the atoms mostly along c, with 94% of its kinetic energy on Sr; and the lowest mode of the waves that double the cell, at q = (0, 0, 1/2), is 52 cm⁻¹, moving the atoms mostly along a, with 36% of its kinetic energy on O, 29% on Sr, 16% on Si and 12% on Ca. A mode can be low because its atoms are heavy, so these shares needn't show which atom is held most loosely.", "A separate calculation of its harmonic spectrum, by frozen waves, found no imaginary mode at its own wavevectors."]}, "run_times": {"this_property": ["Drawing of randomly displaced supercells: 6 s on 4 vCPUs (AMD EPYC).", "r²SCAN single point, 40 runs: from 12 s (256 atoms, 1 k-point) to 68 s (320 atoms, 2 k-points) on 16 vCPUs, summing to 19 min.", "r²SCAN DFPT permittivity and Born charges with their ground state (64 atoms, 16 k-points, further k-points of its own for the field's response): 82 s on 16 vCPUs (Intel Xeon).", "phono3py and FourPhonon, phonon Boltzmann transport with three-phonon scattering and randomly sampled four-phonon processes, after a fit of force constants to given forces (64 atoms, 63 three-phonon q-points): 16 min on 16 vCPUs (Intel Xeon).", "Together these used 9.7 vCPU-hours."]}}